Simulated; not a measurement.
{"material": "amorphous La₃₇Ti₃₂Zr₃₁ oxide", "family": "amorphous high-κ oxides", "design": {"base": "Zr", "second": "La", "second_percent": 37, "third": "Ti", "third_percent": 32, "fourth": null, "fourth_percent": 0, "nitrogen": 0}, "nominal_atomic_percent": {"La": 13.14, "O": 64.48, "Ti": 11.37, "Zr": 11.01}, "method": "One cell of this glass, which learned potentials quenched from the melt and DFT then relaxed. One cell's values scatter about the glass's. Springs kept the hot anions from pairing. So fast a quench leaves more disorder than a real glass has, and the composition may really crystallise or unmix. VASP then calculated the cells in r²SCAN+rVV10 at one k-point, without spin. A cell counts as relaxed if no force is over 0.15 eV/Å. A learned potential proposes how the ions follow a strain or a field, and directions in which it slides are pinned. That can leave one cell's modulus a fifth too high. The moduli are Voigt's averages, an upper bound. Neighbours are counted within 1.32 times the cation's usual distance to its three nearest anions, and their means are over the cations. The mean bond length averages each kind of bond's median. The formation energy is from the elements' crystals and molecules, whose runs had their own cutoff and k-meshes, with no correction. The electrons' responses are plain r²SCAN's. The spectrum is of independent electrons on a finer mesh, with the empty bands raised by HSE06's shift. Tauc's line is fitted where α is 30,000 to 200,000 per cm, and no gap is given where it ends well below the cells' lowest transitions. The index is at 633 nm, from ε∞ in a finite field, with that spectrum's dispersion.", "check_against_measurements": {"summary": "Against measurements on dense films and bulk glasses of oxides and oxynitrides, this method's mean error, and its root-mean-square error in a change, were: density 1% low and 5% (45 cases); Young's modulus 18% low and 21% (29 cases); index 1% high and 3% (34 cases); dielectric constant κ 3% low and 37% (76 cases); Tauc gap 13% low and 23% (31 cases, and 1 with no value). Over amorphous materials of all sorts, they were 1% high and 2% for 50 bond lengths, and 1% high and 13% for 53 coordination numbers. No formation energy or thermal conductivity was compared.", "properties": {"density": {"bar": "met", "least_change_taken_as_resolved": "12%"}, "Young's modulus": {"bar": "missed, with an error in a change of 21% (23% among films), against a bar of 11% and 64% for predicting no change", "least_change_taken_as_resolved": "26%"}, "refractive index": {"bar": "missed, with an error in a change of 4.1% among films, against a bar of 3.5% and 19% for predicting no change", "least_change_taken_as_resolved": "7%"}, "dielectric constant κ": {"bar": "missed, with an error in a change of 37% (45% among films), against a bar of 15% and 90% for predicting no change", "least_change_taken_as_resolved": "57%"}, "Tauc gap": {"bar": "missed, with an error in a change of 23%, against a bar of 9% and 39% for predicting no change", "least_change_taken_as_resolved": "26%"}, "mean bond length": {"bar": "missed, with an error in a change of 2.7% among films, against a bar of 2% and 22% for predicting no change", "least_change_taken_as_resolved": "4%"}, "mean coordination number": {"bar": "missed, with an error in a change of 13% (15% among films), against a bar of 10% and 69% for predicting no change", "least_change_taken_as_resolved": "17%"}}}, "known_limit": "In the comparison with measurements, five of nine films with much La or Zr had a calculated κ of 1.6 to 1.8 times the measured one, though two of LaLuO₃ had a third too little. So a rise in κ that comes from adding either may not be real.", "atoms_in_the_cell": {"La": 14, "O": 65, "Ti": 11, "Zr": 11}, "density_g_per_cm3": 5.248, "youngs_modulus_gpa": 97.222, "mean_coordination": 6.444, "mean_bond_length_angstrom": 2.238, "formation_energy_ev_per_atom": -3.631, "static_dielectric_constant": 21.67, "refractive_index": 2.126, "tauc_gap_ev": 4.675, "bulk_modulus_gpa": 99.079, "shear_modulus_gpa": 36.373, "electronic_dielectric_constant": 4.353, "hse06_gap_between_levels_at_gamma_ev": 4.56, "failures": [], "structure_from_the_learned_potential": {"cubic_cell_side_angstrom": 11.283, "positions_angstrom": {"La": [[8.185, 7.708, 8.152], [4.803, 2.516, 5.118], [5.371, 6.192, 11.037], [10.24, 10.295, 5.158], [7.119, 3.418, 8.789], [9.468, 4.586, 5.705], [0.697, 1.657, 7.406], [2.446, 11.205, 4.495], [6.723, 10.962, 3.356], [6.262, 10.667, 10.623], [2.19, 7.501, 5.504], [1.356, 0.522, 10.907], [0.292, 5.958, 8.419], [7.682, 3.508, 2.44]], "O": [[9.701, 6.198, 7.231], [2.358, 0.849, 1.892], [3.77, 4.353, 0.82], [2.0, 4.704, 9.653], [5.493, 1.592, 9.721], [9.906, 6.829, 9.953], [0.556, 5.333, 4.367], [6.121, 1.783, 7.121], [9.672, 3.924, 3.476], [9.517, 4.586, 0.942], [4.057, 0.417, 6.237], [8.745, 1.764, 1.352], [5.059, 6.402, 2.167], [5.065, 4.654, 6.768], [3.312, 7.52, 0.742], [6.106, 4.401, 4.165], [2.328, 0.32, 8.624], [8.145, 9.836, 9.305], [3.312, 4.266, 4.133], [7.306, 5.905, 9.558], [7.298, 6.339, 5.759], [10.862, 1.728, 9.324], [9.163, 0.163, 3.493], [7.138, 1.878, 4.553], [9.308, 6.67, 3.581], [7.949, 6.948, 0.704], [5.062, 10.544, 8.427], [4.955, 9.474, 4.463], [9.235, 4.087, 9.738], [4.498, 0.742, 3.525], [0.759, 8.093, 7.316], [6.556, 3.931, 0.315], [8.26, 1.468, 9.833], [2.953, 2.35, 10.697], [10.489, 9.644, 2.127], [4.469, 6.893, 4.719], [7.083, 10.79, 5.782], [0.911, 9.219, 4.162], [8.425, 2.945, 6.864], [2.34, 5.484, 6.829], [4.817, 4.158, 9.498], [5.402, 9.704, 1.741], [8.991, 8.564, 5.926], [2.974, 9.717, 2.548], [10.912, 7.164, 1.705], [3.353, 9.017, 6.884], [1.408, 9.472, 0.368], [5.045, 8.516, 10.204], [2.577, 8.805, 9.292], [10.305, 0.278, 0.016], [0.471, 2.839, 0.244], [7.601, 8.601, 3.388], [0.011, 10.281, 8.908], [8.102, 10.096, 1.191], [4.071, 6.512, 8.678], [0.989, 10.77, 6.397], [5.475, 1.194, 1.173], [0.149, 3.892, 6.816], [5.893, 8.264, 7.375], [1.687, 2.094, 5.149], [3.17, 2.908, 7.453], [3.741, 10.776, 11.196], [1.422, 4.886, 1.634], [9.391, 0.445, 7.012], [2.432, 7.214, 3.113]], "Ti": [[4.34, 8.265, 8.468], [8.806, 5.694, 10.714], [1.413, 9.689, 7.933], [5.612, 5.661, 5.335], [9.434, 11.242, 1.632], [3.119, 8.994, 11.034], [1.99, 3.845, 11.243], [3.683, 4.65, 8.149], [3.931, 0.067, 1.767], [8.213, 7.539, 4.721], [7.67, 1.355, 6.233]], "Zr": [[4.471, 8.292, 2.838], [3.265, 5.435, 2.515], [1.076, 8.643, 2.18], [9.477, 0.022, 9.067], [8.984, 8.142, 1.866], [9.792, 2.539, 10.965], [4.142, 1.069, 8.24], [10.848, 5.238, 2.466], [5.324, 10.0, 6.389], [1.678, 4.089, 5.447], [4.932, 2.744, 11.282]]}}, "structure_relaxed_by_dft": {"cubic_cell_side_angstrom": 11.262, "positions_angstrom": {"La": [[8.162, 7.687, 8.145], [4.794, 2.519, 5.128], [5.368, 6.187, 11.005], [10.208, 10.249, 5.146], [7.107, 3.406, 8.759], [9.46, 4.605, 5.691], [0.665, 1.641, 7.382], [2.427, 11.191, 4.48], [6.703, 10.962, 3.325], [6.264, 10.663, 10.608], [2.19, 7.487, 5.49], [1.35, 0.518, 10.865], [0.296, 5.946, 8.429], [7.665, 3.513, 2.437]], "O": [[9.692, 6.201, 7.237], [2.318, 0.833, 1.893], [3.781, 4.333, 0.825], [2.019, 4.702, 9.639], [5.488, 1.592, 9.697], [9.872, 6.816, 9.96], [0.559, 5.326, 4.372], [6.123, 1.755, 7.107], [9.655, 3.917, 3.478], [9.511, 4.565, 0.941], [4.042, 0.429, 6.226], [8.72, 1.753, 1.365], [5.064, 6.394, 2.163], [5.086, 4.631, 6.772], [3.313, 7.506, 0.739], [6.08, 4.401, 4.13], [2.314, 0.315, 8.599], [8.137, 9.8, 9.297], [3.321, 4.28, 4.166], [7.292, 5.89, 9.516], [7.293, 6.292, 5.752], [10.842, 1.718, 9.318], [9.15, 0.171, 3.501], [7.099, 1.891, 4.528], [9.28, 6.661, 3.574], [7.896, 6.89, 0.723], [5.038, 10.52, 8.412], [4.914, 9.477, 4.45], [9.225, 4.072, 9.718], [4.475, 0.761, 3.507], [0.767, 8.075, 7.31], [6.577, 3.917, 0.292], [8.238, 1.452, 9.818], [2.958, 2.343, 10.667], [10.458, 9.616, 2.135], [4.486, 6.895, 4.708], [7.08, 10.772, 5.747], [0.906, 9.19, 4.153], [8.405, 2.943, 6.825], [2.335, 5.486, 6.834], [4.81, 4.153, 9.485], [5.387, 9.701, 1.71], [8.959, 8.523, 5.908], [2.966, 9.704, 2.526], [10.88, 7.142, 1.7], [3.336, 9.02, 6.872], [1.405, 9.45, 0.362], [5.069, 8.504, 10.189], [2.587, 8.791, 9.283], [10.277, 0.28, 0.022], [0.472, 2.841, 0.249], [7.536, 8.569, 3.362], [0.019, 10.251, 8.911], [8.078, 10.076, 1.2], [4.08, 6.512, 8.652], [0.975, 10.74, 6.38], [5.483, 1.204, 1.185], [0.145, 3.892, 6.827], [5.886, 8.259, 7.338], [1.663, 2.086, 5.129], [3.181, 2.909, 7.425], [3.732, 10.785, 11.166], [1.438, 4.879, 1.629], [9.395, 0.435, 7.006], [2.434, 7.199, 3.098]], "Ti": [[4.353, 8.275, 8.46], [8.775, 5.663, 10.696], [1.419, 9.666, 7.916], [5.6, 5.64, 5.327], [9.423, 11.21, 1.639], [3.12, 8.988, 11.024], [1.999, 3.831, 11.224], [3.684, 4.661, 8.137], [3.905, 0.08, 1.769], [8.158, 7.518, 4.7], [7.659, 1.356, 6.197]], "Zr": [[4.478, 8.284, 2.822], [3.281, 5.419, 2.519], [1.068, 8.61, 2.173], [9.467, 0.013, 9.055], [8.942, 8.117, 1.847], [9.768, 2.53, 10.959], [4.122, 1.077, 8.231], [10.84, 5.22, 2.461], [5.312, 9.997, 6.362], [1.673, 4.074, 5.458], [4.941, 2.741, 0.003]]}}, "run_times": ["melt and quench on the learned potential PET-MAD-S 1.6 (with VASP's single points, to correct its pressure), 5 runs (96 to 101 atoms): 6,958 to 16,241 s each on 4 vCPUs (AMD EPYC, Intel Xeon).", "r²SCAN+rVV10 relaxation in VASP, 6 runs (96 to 104 atoms): 501 to 1,506 s each on 16 vCPUs (AMD EPYC, Intel Xeon).", "r²SCAN response to a field in VASP, 4 runs (96 to 101 atoms): 1,598 to 4,299 s each on 16 vCPUs (AMD EPYC, Intel Xeon).", "r²SCAN+rVV10 force constants in VASP, 4 runs (96 to 101 atoms): 856 to 1,451 s each on 16 vCPUs (AMD EPYC, Intel Xeon).", "r²SCAN+rVV10 elastic constants in VASP, 6 runs (96 to 104 atoms): 1,301 to 3,668 s each on 16 vCPUs (AMD EPYC, Intel Xeon).", "HSE06 levels in VASP, 4 runs (96 to 101 atoms): 364 to 692 s each on 16 vCPUs (AMD EPYC).", "r²SCAN optical spectrum in VASP, 4 runs (96 to 101 atoms): 803 to 1,311 s each on 16 vCPUs (AMD EPYC, Intel Xeon).", "melt and quench on the learned potential PET-MAD-S 1.6 (104 atoms): 4,754 s on 4 vCPUs (Intel Xeon)."]}